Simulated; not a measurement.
{"formula": "Rh2SnGe", "space_group": "Pmmn", "property": "relaxed structure and formation energy", "method": {"name": "r²SCAN", "program": "dft", "known_error": "On alloys and other crystals with few anions or none in our tests, it missed measured formation enthalpies by 0.05 eV per atom and volumes by 1.5% on average. Its competing phases and elements may have used any of our builds. Put on one zero, their energies agreed within 0.13 meV per atom in nine of ten, but about one magnetic run in fifty ended in another state."}, "notes": ["A learned potential took the relaxation's first steps, and DFT finished it. No distortion of lower symmetry was looked for, except any that an order of spins or orbitals brings, so the crystal may be unstable against one.", "The values with spin–orbit coupling rest on a further run, with no atom moved. All the others leave it out.", "The hull is built from a list of measured and predicted phases of these elements, in the same method. Most of those were relaxed by a learned potential and then loosely by DFT, which in a few left the potential's cell as it was.", "In our tests the cohesive energies of 22 transition metals missed by 0.4 eV per atom on average, and a compound carries its elements' errors in proportion.", "The states at the Fermi level are averaged over about 0.1 eV.", "The formation energy is relative to fcc Rh, grey Sn and diamond Ge.", "r²SCAN puts grey tin, the reference for Sn, about 0.1 eV per atom too far below white tin, the metal (against the real difference in Mehl et al., arXiv:2010.07168). So a metal's formation energy can be about 0.1 eV too high for each Sn atom, as our fit to measured intermetallics also finds, with a wide scatter. That changes its energy above the hull only where elemental Sn is a competing phase."], "structure": {"origin_choice": 2, "cell": {"a": 3.756, "b": 5.708, "c": 6.406}, "sites": [["Rh", "4e", 0.25, 0.5007, 0.2063], ["Sn", "2a", 0.25, 0.25, 0.5724], ["Ge", "2b", 0.25, 0.75, 0.8929]], "relaxed_in": "r²SCAN", "before_relaxation": {"source": "a calculated one from the Open Quantum Materials Database", "space_group": "P2_1/m", "cell": {"a": 5.749, "b": 3.779, "c": 6.499, "beta": 90.12}, "sites": [["Rh", "2e", 0.0039, 0.25, 0.302], ["Rh", "2e", 0.5045, 0.25, 0.2767], ["Sn", "2e", 0.232, 0.25, 0.9271], ["Ge", "2e", 0.7367, 0.25, 0.6018]]}}, "values": {"formation_energy_eV_per_atom": -0.543, "energy_above_hull_meV_per_atom": 10, "cohesive_energy_eV_per_atom": 5.05, "band_gap_eV": 0.0, "states_at_fermi_level_per_eV_per_atom": 0.29, "unenhanced_sommerfeld_coefficient_mJ_per_K2_per_mol_of_atoms": 0.68, "density_g_per_cm3": 9.6, "volume_Å3_per_atom": 17.17, "magnetic_order": "none", "formation_energy_with_spin_orbit_eV_per_atom": -0.538, "band_gap_with_spin_orbit_eV": 0.0, "states_at_fermi_level_with_spin_orbit_per_eV_per_atom": 0.29, "dimensions_of_bonding": 3, "is_polar": false, "nearest_neighbours_Å": {"Rh–Ge": 2.44, "Rh–Sn": 2.75}, "neighbours": {"Rh": "3 Ge (2 at 2.44 and 1 at 2.46 Å), 3 Sn at 2.75 Å and 2 Rh at 2.85 and 2.86 Å", "Sn": "6 Rh at 2.75 Å", "Ge": "6 Rh (4 at 2.44 and 2 at 2.46 Å) [distorted trigonal prism]"}, "shortest_distances_of_other_pairs_Å": {"Sn–Ge": 3.52, "Sn–Sn": 3.54, "Ge–Ge": 3.68}, "lowest_mixture_of_other_formulas": [{"formula": "Rh3Sn2Ge", "space_group": "Cmcm", "share_of_atoms": 0.75, "formation_energy_eV_per_atom": -0.514, "structure_is_from": "OQMD"}, {"formula": "RhGe", "space_group": "Pnma", "share_of_atoms": 0.25, "formation_energy_eV_per_atom": -0.558, "structure_is_from": "the Materials Project"}], "energy_above_that_mixture_meV_per_atom": -17}, "notes_on_the_results": {"notes": ["The crystal's relaxation began in space group P2_1/m with 8 atoms in the primitive cell, and ended within 0.03 Å of the higher symmetry of space group Pmmn.", "The crystal lies 10 meV per atom above another structure of this formula, one from Alexandria in space group P2_1/c. That structure has a formation energy of −0.553 eV per atom and 16.8 Å³ per atom, and is listed with 16 atoms in its primitive cell. On its own mesh of k-points, that structure's gap is zero in r²SCAN.", "No lower state came from starting with parallel spins."]}, "run_times": {"relaxation_and_ground_state": ["The learned potential PET-MAD, first guess at the structure, which DFT may not use (8 atoms): 14 s on 4 vCPUs (AMD EPYC).", "r²SCAN single point, 5 runs (8 atoms): from 8 s (224 k-points, light settings) to 16 s (648 k-points) on 4 vCPUs (AMD EPYC), summing to 62 s.", "r²SCAN relaxation, 2 runs (8 atoms, 280 k-points): 12 s (4 steps) and 13 s (6 steps) on 16 vCPUs (AMD EPYC).", "r²SCAN single point with band energies (8 atoms, 320 k-points, bands at 294 k-points): 10 s on 16 vCPUs (AMD EPYC).", "r²SCAN single point with density of states (8 atoms, 160 k-points, 1,280-point k-mesh for the density of states): 9 s on 16 vCPUs (AMD EPYC).", "r²SCAN+SOC single point with density of states (8 atoms, 160 k-points, 1,280-point k-mesh for the density of states): 26 s on 16 vCPUs (AMD EPYC).", "Together these used 24 vCPU-minutes."]}}